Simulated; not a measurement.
{"subject": "Segregation of C as an interstitial to the coincidence interface of C54 TiSi2(001) with N-terminated TiN(111)", "series": ["Guests as interstitials at the coincidence interface of C54 TiSi2(001) with N-terminated TiN(111), in which the guest changes", "C as an interstitial at the interfaces of TiSi2 (C54), in which the other material or the faces that meet changes"], "method": "Plane-wave PAW r²SCAN, at a cutoff of 510 eV, with no spin–orbit coupling, zero-point energy or entropy. The periodic cell has 253 sites and one guest for every 1.38 nm² of the interface, 12.6 Å from its images. Its size is fixed, and its second interface, whose atoms are held, is 11.9 Å away across the TiSi2. The learned potential PET-MAD proposed forms at the interface from 66 starts. r²SCAN relaxed 7 of those forms, mostly the likeliest to be lowest. The perfect crystal, in a cell of 96 sites, was searched likewise. One of the forms at the interface came instead from our search for this guest's hops. The potential also started the guest on the host's sites, with that atom pushed into a hole or onto the face, and in further holes. Forms that DFT found lower from those are included. Throughout, the perfect crystal included, the guest is an added atom. It may prefer another sort of site, which isn't compared here. A guest beside a vacancy wasn't tried, and a large one may lie lower there. Nor was it tried on the sites of the TiN or inside that, where it may lie lower. Relaxations ran to 0.015 eV/Å, looser than the program's default, on 4 k-points with a Gaussian smearing of 0.25 eV. Each energy is a single point on 21 k-points, at a smearing of 0.15 eV, with a search for lower electronic states, extrapolated to no smearing. In those the program solves a few k-points and interpolates to the rest, which isn't its default, and the search's trials take a coarser mesh. The other cells' meshes are about as dense. The other methods are such single points on r²SCAN's lowest structures, scaled to their own volume of TiSi2: PBEsol (480 eV, lengths × 0.996) and RPBE (480 eV, lengths × 1.0114). Neighbours are an element's atoms up to 1.25 times as far as its nearest. A segregation energy is a form's energy less that of the guest's lowest form in the perfect crystal, so a negative one means that the interface binds it. Whether the guest would dissolve or precipitate isn't tested.", "known_errors": "In our tests on 6 cases at interfaces, twice the area moved the lowest segregation energy by 0.04 eV on average (8% of the mean size, and at most 0.11 eV), and the change in the work of separation by 0.07 eV on average (8% of the mean size, and at most 0.18 eV). Harder searches on other potentials found a form over 0.05 eV lower, in the bulk or at the interface, in none of 20 random cases, and on the faces in 4 of 20. None of those tests had a compound wire or SiO2. An added guest in a conducting compound has many forms. ", "lab_check": "Too few measurements could be compared to pass or fail our segregation energies at interfaces. Against the only one, a loosely measured enthalpy at Al's interface with Al₂O₃, r²SCAN bound the guest too weakly, by 57% of the measured size.", "clean_interface": {"method": "r²SCAN", "surface_cells_of_wire_and_partner": [7, 19], "angle_between_their_shortest_lattice_vectors_deg": 4.2, "wire_strain_percent": 0, "partner_principal_strains_percent": [-3.1, -3.6], "wire_thickness_A": 11.9, "partner_thickness_A": 9.1, "wire_atoms_in_a_full_layer": 21, "wire_atoms_added_at_the_interface": -6, "wires_outer_layers": [{"atoms": 15, "spacing_from_the_partners_first_layer_A": 1.25}], "pairs_across_the_interface": {"Si-N": {"shortest_A": 1.71, "within_2.18_A": {"pairs_per_nm2": 8.7, "mean_A": 1.79}}, "Si-Ti": {"shortest_A": 2.63, "within_3.25_A": {"pairs_per_nm2": 7.3, "mean_A": 2.9}}, "Ti-N": {"shortest_A": 1.96, "within_2.77_A": {"pairs_per_nm2": 17.4, "mean_A": 2.04}}, "Ti-Ti": {"shortest_A": 2.81, "within_3.84_A": {"pairs_per_nm2": 17.4, "mean_A": 2.94}}}, "parted_face": "The faces keep the interface's own arrangement or number of atoms, so they aren't both perfect.", "work_of_adhesion_against_a_perfect_face_J_m2": 3.46, "work_of_parting_one_layer_within_the_wire_J_m2": 2.88, "doubts": ["Some of these results are doubtful; see the notes after them."], "found_by": "learned potentials' searches over translations and the number of the wire's formula units, with the lowest forms relaxed in r²SCAN. The orientation and termination were chosen, and the interface was kept sharp.", "antisites": "The clean interface already has Ti on a site of the crystal's Si (0.5 Å from the plane) and Si on sites of the crystal's Ti (2.7 to 3.0 Å from the plane). Sites here are named by their atoms in the clean cell. So a guest or vacancy in such an atom's place is really on the other sublattice, and its binding includes that antisite's removal, while the other element in its place restores the crystal's order.", "notes_on_the_results": {"doubts": ["At this strain the bare N-terminated face is metastable. "]}}, "doubts": ["Some of these results are doubtful; see the notes after them."], "in_the_perfect_crystal": [{"form": "interstitial", "r²SCAN": {"nearest_site_of_the_clean_cell_A": 1.63, "guest_to_neighbours_A": {"Si": [1.92, 1.92, 2.01, 2.01], "Ti": [2.51, 2.51, 2.57, 2.58]}, "guest_Voronoi_volume_A3": 8.9, "largest_move_of_the_host_A": 0.31, "guest_Bader_charge_e": -2.71}}, {"form": "interstitial", "r²SCAN": {"nearest_site_of_the_clean_cell_A": 1.44, "guest_to_neighbours_A": {"Si": [1.78, 1.78], "Ti": [1.89, 2.27, 2.27]}, "guest_Voronoi_volume_A3": 9.2, "largest_move_of_the_host_A": 0.36, "guest_Bader_charge_e": -2.47, "above_the_lowest_eV": 0.48}}], "at_the_interface": [{"form": "interstitial, 2.0 Å from the plane", "such_places_per_nm2": 0.73, "r²SCAN": {"nearest_site_of_the_clean_cell_A": 1.13, "guest_to_neighbours_A": {"Si": [1.77, 1.83, 1.83], "Ti": [2.35, 2.47]}, "guest_Voronoi_volume_A3": 11.0, "largest_move_of_the_host_A": 1.35, "guest_Bader_charge_e": -2.72, "segregation_energy_eV": -2.39}}, {"form": "interstitial, 1.8 Å from the plane", "such_places_per_nm2": 0.73, "r²SCAN": {"nearest_site_of_the_clean_cell_A": 1.22, "guest_to_neighbours_A": {"Si": [1.83, 1.85, 1.85], "Ti": [2.32, 2.58]}, "guest_Voronoi_volume_A3": 10.9, "largest_move_of_the_host_A": 1.03, "guest_Bader_charge_e": -2.68, "segregation_energy_eV": -1.89}}, {"form": "interstitial, 1.8 Å from the plane", "such_places_per_nm2": 0.73, "r²SCAN": {"nearest_site_of_the_clean_cell_A": 1.71, "guest_to_neighbours_A": {"Si": [1.84, 1.87, 1.9], "Ti": [2.35, 2.42, 2.81]}, "guest_Voronoi_volume_A3": 10.1, "largest_move_of_the_host_A": 0.33, "guest_Bader_charge_e": -2.63, "segregation_energy_eV": -1.68}}, {"form": "interstitial, 2.2 Å from the plane", "such_places_per_nm2": 0.73, "r²SCAN": {"nearest_site_of_the_clean_cell_A": 1.02, "guest_to_neighbours_A": {"Si": [1.85, 1.86, 1.89], "Ti": [2.37, 2.45, 2.68]}, "guest_Voronoi_volume_A3": 10.8, "largest_move_of_the_host_A": 0.88, "guest_Bader_charge_e": -2.67, "segregation_energy_eV": -1.22}}, {"form": "interstitial, 1.9 Å from the plane", "such_places_per_nm2": 0.73, "r²SCAN": {"nearest_site_of_the_clean_cell_A": 1.4, "guest_to_neighbours_A": {"Si": [1.86, 1.95, 1.96], "Ti": [2.23, 2.38]}, "guest_Voronoi_volume_A3": 11.0, "largest_move_of_the_host_A": 1.24, "guest_Bader_charge_e": -2.53, "segregation_energy_eV": -1.18}}, {"form": "interstitial, 2.7 Å from the plane", "such_places_per_nm2": 0.73, "r²SCAN": {"nearest_site_of_the_clean_cell_A": 1.47, "guest_to_neighbours_A": {"Si": [1.86, 1.86, 1.92], "Ti": [2.21, 2.28]}, "guest_Voronoi_volume_A3": 10.1, "largest_move_of_the_host_A": 0.68, "guest_Bader_charge_e": -2.62, "segregation_energy_eV": -1.14}}], "lowest_form": {"segregation_energy_eV": {"r²SCAN": -2.39, "PBEsol": -2.09, "RPBE": -2.28}, "agreement": "The methods agree on the sign. In r²SCAN, PBEsol and RPBE the interface binds the guest. They span 0.30 eV, or 13% of the largest."}, "cohesion": {"method": "The cell is parted between its two materials by 13 Å of vacuum, with a dipole correction, and relaxed. The change in the work of separation is the guest's energy on the faces less that in its lowest form at the interface (Rice and Wang's measure), so a positive one strengthens it and a negative one embrittles it. This is ideal brittle parting, with no plasticity, and it matters only as far as the guest gathers there. r²SCAN relaxed 7 of the potential's forms on the faces. The two materials stay joined at the cell's second interface.", "lab_check": "This sort missed its lab check, of the sign of a guest's effect on adhesion. With the guest in the lowest form that counted on either face, r²SCAN (in some cases r²SCAN+rVV10) had the right sign in 12 of 13 cases where it lowers a measured adhesion, and in 6 of 11 where it raises one (3 of 11 before we found values on oxides' faces unsound, and stopped counting them). With the guest kept on the wire's face those were 9 of 13 and 9 of 11. Most of the measurements are loose, and a bare face can be far more reactive than a real one.", "doubts": ["Some of these results are doubtful; see the notes after them."], "with_the_guest_on_the_face_of_the_wire": {"form": "added, 1.1 Å beneath the outermost plane of the face of TiSi2, though open to the vacuum", "r²SCAN": {"guest_to_neighbours_A": {"Si": [1.84], "Ti": [2.0, 2.04, 2.16, 2.31]}, "largest_move_of_the_host_A": 0.94, "guest_Bader_charge_e": -2.17, "change_in_work_function_eV": -0.03, "segregation_energy_eV": -2.45}}, "with_the_guest_on_the_face_of_the_other_material": {"form": "added, 0.3 Å beyond the outermost plane of the face of TiN", "r²SCAN": {"guest_to_neighbours_A": {"N": [1.38, 1.38, 1.38]}, "largest_move_of_the_host_A": 0.33, "guest_Bader_charge_e": 1.3, "change_in_work_function_eV": -0.62, "segregation_energy_eV": -2.18}}, "notes_on_the_results": {"doubts": ["A form that counts on the faces moves three or more of the host's atoms by over 0.6 Å in this narrow cell, so its energy may depend on the coverage. ", "In r²SCAN and RPBE, on the faces, the cell without the guest is magnetic, which may be an artefact.", "The clean TiSi2 parts more easily within itself, so this isn't where the joint would break, and its own atoms may also gain by staying on the other face.", "So its faces are metastable, and the value of a guest that disturbs them is unsure by up to about 3.9 eV."]}}, "structure": {"about": "The lowest form at the interface, relaxed in r²SCAN, in Å, from the guest outwards. The interface is normal to z.", "cell": [[11.873, 4.132, 0.0], [2.315, 12.397, 0.0], [0.306, 0.094, 21.004]], "atoms": "C 0.00 0.00 0.00; Si 0.72 -0.75 1.43; Si -1.33 -0.65 -1.07; Si 1.36 0.64 -1.04; Ti -1.05 1.93 -0.83; Ti 1.17 -2.01 -0.85; N 1.57 0.51 2.38; N -0.09 -1.79 2.58; Si -2.06 1.93 1.47; N -1.48 0.84 2.70; Si -1.05 0.65 -3.08; Si 2.49 1.72 1.38; Si 1.31 -0.72 -3.06; Si -1.49 -3.08 -0.76; Si -3.40 0.67 -0.66; Si 1.46 3.14 -0.69; Si 3.37 -0.64 -0.94; Si -0.06 3.50 1.00; Si 2.91 -2.04 1.02; Ti -0.14 -3.49 1.43; Ti -1.03 -2.11 -3.07; Ti -0.12 -0.15 3.86; Ti 1.30 2.04 -3.03; N 0.19 3.15 2.70; Ti 3.69 1.88 -0.79; N -3.09 -1.62 2.54; N 2.77 -2.08 2.72; Si -3.94 -1.89 -0.79; Si -3.34 -0.71 -2.96; Si -1.05 3.40 -2.94; Si 4.53 0.15 1.00; Ti 1.56 2.25 3.87; Ti -4.46 -0.62 1.46; Si 1.25 -3.52 -2.91; Si -3.44 3.18 -0.82; Si 3.64 0.64 -3.00; Ti -3.20 -3.29 1.33; Ti -1.30 2.46 3.91; Ti -2.94 -0.01 3.80; Ti -1.72 -2.53 3.73; Ti 2.88 -0.42 3.86; N -2.70 3.25 2.51; Si 1.38 -4.68 -0.68; N 3.05 2.86 2.60; Ti 1.26 -2.83 3.85; Ti -3.48 1.94 -2.94; Si 3.54 -3.60 -0.65; Si -1.60 4.84 -0.33; N 4.36 0.30 2.71; Ti 3.72 -2.16 -2.89; N -1.74 -4.22 2.47; Ti 0.13 -0.01 -5.19; N -4.40 1.02 2.65; N 0.08 1.48 5.08; N 1.13 -4.47 2.61; N 1.33 -1.13 5.06; N -1.56 -0.92 5.07; Si 1.14 4.64 -2.92; Si -3.35 -3.52 -2.85; Si -0.97 -4.73 -2.92; Si -2.23 1.35 -5.14; Si -2.29 -1.41 -5.14; Si 0.03 2.72 -5.14; Si 0.22 -2.74 -5.15; Si 3.74 3.41 -2.92; Si 2.53 -1.44 -5.09; Si 2.55 1.37 -5.16; Si 3.65 4.66 -0.72; N 2.96 1.25 5.07; Si -3.12 -5.08 -0.66; Ti 4.57 3.62 1.46; N -2.80 1.67 5.13; Ti -4.11 4.34 1.33; Ti 0.34 4.85 3.79; N -0.29 -3.50 5.07; Ti 4.51 1.97 3.85; Ti -4.15 2.60 3.95; Si 1.54 6.11 -1.01; N 1.83 5.56 2.57; Ti 4.19 -3.04 3.79; Ti -4.60 -2.39 3.79; Ti -0.42 -5.14 3.84; Ti -1.94 -6.05 1.42; Ti 1.45 0.52 6.32; Ti -1.44 0.76 6.33; Ti -0.15 -1.87 6.30; N 1.68 3.88 5.08; N -1.18 4.11 5.11; N -4.62 -4.05 2.60; Si -5.62 -3.68 -0.55; Ti 3.14 4.61 3.79; N 4.25 -1.37 5.07; Ti -5.77 -2.20 -2.77; N -4.43 -0.71 5.11; N -3.16 -3.29 5.08; Si 5.85 3.44 -0.71; Ti -4.64 -0.01 -5.03; N 2.64 -3.75 5.09; Ti -2.28 4.07 -5.06; Ti -2.22 -4.17 -5.04; Ti 2.48 4.07 -5.05; Ti -3.20 -4.92 3.81; Ti 2.53 -4.17 -5.03; Ti 4.93 -0.06 -5.02; Ti 0.18 3.13 6.31; N 5.95 2.76 2.61; Ti 2.71 -2.10 6.32; Ti 3.31 6.27 1.45; Ti -3.04 -1.66 6.37; Si -4.55 -2.77 -4.95; Si 0.11 -1.41 -7.27; Si 0.13 1.47 -7.27; Si -4.73 2.72 -5.05; Si 0.14 5.47 -5.07; Si 4.87 2.66 -5.05; Si 0.10 -5.58 -5.04; N -0.05 -0.23 7.54; Ti -4.89 -5.64 1.30; Ti 3.09 2.90 6.31; Si 4.95 -2.78 -5.06; N 4.75 5.35 2.61; Ti 4.34 0.32 6.32; Ti 3.62 6.14 -2.86; Ti -2.29 -0.05 -7.35; Ti -2.70 3.36 6.39; Ti 2.51 -0.05 -7.29; Ti -3.42 -6.31 -2.84; N 4.54 3.65 5.11; Ti -4.29 0.95 6.39; N -4.02 4.30 5.07; Ti -1.76 -4.24 6.36; N -3.39 -6.59 2.63; Ti 1.11 -4.47 6.38; N 1.58 2.18 7.52; Si -5.68 -4.81 -2.91; Si -2.16 -2.80 -7.18; N -1.89 -5.90 5.10; N -1.30 2.39 7.59; N 2.83 -0.42 7.55; Si -2.32 2.68 -7.26; Si 2.61 -2.76 -7.18; Si 6.00 4.73 -2.86; N -2.93 0.00 7.62; N 1.20 -2.82 7.58; Si 2.48 2.71 -7.31; N -1.67 -2.60 7.61; Ti 0.14 -4.14 -7.25; Ti 0.16 4.13 -7.35; Ti 6.04 4.37 3.95; N -6.03 -3.12 5.10; Si -4.68 -1.49 -7.03; Ti 6.00 6.13 -0.71; Ti 1.82 5.56 6.32; Ti -6.08 -4.81 3.78; Si -4.62 1.43 -7.19; N 3.30 6.27 5.08; Si 4.87 -1.46 -7.15; Si 4.90 1.31 -7.18; Si -4.60 -5.60 -4.99; Ti -4.65 -4.03 6.35; Ti 0.11 1.42 8.77; Si 6.23 6.12 1.74; Si 4.87 5.48 -5.05; Si -6.16 -6.35 -1.05; N 0.31 4.82 7.55; Ti 1.35 -1.15 8.79; Ti -1.57 -0.93 8.79; N -4.74 -5.70 5.06; N 4.44 1.98 7.61; N -4.17 2.61 7.62; N 4.12 -3.03 7.58; Ti 5.95 2.70 6.40; N -4.54 -2.38 7.63; N -0.40 -5.19 7.59; Si -2.20 -5.54 -7.14; Ti 4.76 7.03 3.86; N -6.24 -6.47 2.57; Si 2.51 5.51 -7.14; Ti 2.93 1.24 8.83; Ti -4.56 -4.17 -7.08; N 3.19 4.60 7.55; Si 1.24 0.75 -9.33; Ti -2.77 1.66 8.89; Ti -0.27 -3.54 8.83; Ti 4.71 5.32 6.35; Ti -4.66 4.10 -7.25; Ti -4.79 -7.38 3.76; Ti 4.85 4.08 -7.27; N -3.27 -4.97 7.60; Si -1.17 -0.55 -9.58; Ti 1.68 3.84 8.73; Ti 1.44 -2.08 -9.40; Ti -1.17 4.03 8.81; Ti -3.40 -6.63 6.33; Ti 4.21 -1.35 8.80; Ti -1.15 2.13 -9.59; Ti 2.61 -3.74 8.80; Ti -4.45 -0.70 8.90; Si -1.05 -3.34 -9.37; Ti -3.21 -3.32 8.90; Ti -3.46 -2.07 -9.20; Si 6.02 7.51 -2.89; N 6.19 6.04 5.14; N 1.45 0.47 9.95; Si -3.97 0.40 -9.28; Si 3.84 -0.73 -9.34; N -1.30 0.65 10.06; Si -5.86 -7.82 -2.96; N 6.36 7.63 2.67; Si 1.32 3.27 -9.67; Ti 3.78 1.93 -9.56; N 2.73 -2.07 9.88; N 0.29 3.11 9.99; N -3.02 -1.67 9.91; Si -3.21 3.74 -9.27; Si 1.33 -4.79 -9.31; Ti 4.54 3.67 8.87; Ti -4.03 4.29 8.85; Ti 5.80 1.03 8.86; N -0.18 -1.90 10.47; N 6.06 4.38 7.62; Si 3.67 -3.57 -9.42; Si -1.15 5.16 -9.34; Ti -1.90 -5.95 8.85; N -6.15 -4.75 7.58; Si -3.30 -4.85 -9.14; Si -4.52 -6.86 -7.11; N 2.95 2.99 10.05; N -2.61 3.28 10.09; N 4.26 0.31 10.10; Si 4.78 6.82 -7.17; Ti -6.27 -6.45 6.33; N 1.11 -4.47 9.99; Si -5.81 -1.15 -9.28; N -4.27 1.05 10.15; Si 3.71 5.10 -9.33; Ti 3.29 6.27 8.83; Ti 1.33 6.22 -9.37; Si -5.61 -3.55 -9.24; N 4.82 6.97 7.59; N 1.80 5.48 9.87; N -1.78 -4.28 10.50; Ti -4.78 -5.73 8.83; N -4.87 -7.38 7.58; Ti 6.32 7.70 6.34; N 5.83 2.76 10.03; N -4.78 -4.10 10.14; N 4.71 5.34 10.04; Ti 6.20 6.05 8.85; N -3.39 -6.74 9.93; Ti -5.74 -6.10 -9.35; Ti 5.98 6.19 -9.41; N -6.27 -6.46 9.90; N 6.32 7.80 10.11"}, "notes_on_the_results": {"doubts": ["A form that counts at the interface moves three or more of the host's atoms by over 0.6 Å in this narrow cell, so its energy may depend on the coverage. "]}, "run_times": ["relaxations with the learned potential PET-MAD, which propose the guest's sites, 4 runs (96 to 253 atoms): 152 to 1,919 s each on 16 vCPUs (AMD EPYC).", "r²SCAN relaxation, 6 runs (96 to 97 atoms): 71 to 194 s each on 8 vCPUs (AMD EPYC, Intel Xeon).", "r²SCAN single point, with a search for lower electronic states, in the DFT code, 3 runs (96 to 97 atoms): 318 to 721 s each on 8 vCPUs (AMD EPYC).", "PBEsol stresses of the perfect crystal, for its lattice, in the DFT code (6 atoms): 76 s on 16 vCPUs (AMD EPYC).", "PBEsol single point, with a search for lower electronic states, in the DFT code, 2 runs (96 to 97 atoms): 182 to 259 s each on 8 vCPUs (AMD EPYC).", "RPBE stresses of the perfect crystal, for its lattice, in the DFT code (6 atoms): 59 s on 16 vCPUs (AMD EPYC).", "RPBE single point, with a search for lower electronic states, in the DFT code, 2 runs (96 to 97 atoms): 148 to 255 s each on 8 vCPUs (AMD EPYC).", "r²SCAN relaxation, 15 runs (253 to 254 atoms): 18 to 53 s each on one H100.", "r²SCAN relaxation, 11 runs (253 to 254 atoms): 440 to 1,953 s each on 16 vCPUs (AMD EPYC, Intel Xeon, Intel Xeon 6975P-C).", "r²SCAN single point, with a search for lower electronic states, in the DFT code, 6 runs (253 to 254 atoms): 762 to 1,067 s each on 32 vCPUs (AMD EPYC, Intel Xeon).", "r²SCAN single point, with a search for lower electronic states, in the DFT code, 6 runs (253 to 254 atoms): 65 to 163 s each on one H100.", "PBEsol single point, with a search for lower electronic states, in the DFT code, 6 runs (253 to 254 atoms): 41 to 77 s each on one H100.", "PBEsol single point, with a search for lower electronic states, in the DFT code (253 atoms): 901 s on 32 vCPUs (Intel Xeon).", "RPBE single point, with a search for lower electronic states, in the DFT code, 6 runs (253 to 254 atoms): 35 to 97 s each on one H100.", "RPBE single point, with a search for lower electronic states, in the DFT code (253 atoms): 505 s on 32 vCPUs (AMD EPYC).", "r²SCAN single point, with a search for lower electronic states, in the DFT code, in which at least one calculation stopped for want of memory (253 atoms): 2,854 s on 32 vCPUs (Intel Xeon)."]}